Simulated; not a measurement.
{"series": "A film of a tetragonal (P4mm) perovskite-type crystal (001), 13 cation planes thick, ending in BO₂, at the polar bulk's lattice, between SrO-ended SrRuO₃(001) electrodes", "what_changes": "the film", "about": "These values are gathered from the members' own records, and the series may have further members that aren't given here. A pair of members is compared in the methods that have both. The methods disagree on it if two put it in opposite orders, each by more than any stated margin, and it's otherwise too close to tell if one is within that margin. Signs are counted likewise. A percentage is null where the mean size is within the margin. Agreement between methods doesn't show that they're right.", "quantities": [{"quantity": "the upward polarisation in the film's middle, as a share of the bulk's at the same strain, after relaxing from the upward state", "methods_and_checks": ["Each is a shorted, periodic stack at 0 K, relaxed in r²SCAN+rVV10 in VASP from one domain, with interfaces that the learned potential PET-MAD proposed. The other methods are single points on that structure. The electrodes are strained onto the film, by amounts and in cells that can differ between members. An alloy is one ordered arrangement. A stack with an electrode of pure Fe, Co or Ni has collinear spin, and any other has no spin, even if it's magnetic. The barriers' changes on switching also miss our mark. Eight are a mean of 0.7 eV (130%) from measured ones, which is worse than guessing no change. SrRuO₃'s screening length on BaTiO₃ is 2.1 and 3.4 times two measured ones. An electrode twice as thick moved two stacks' changes by 0.05 eV (14 and 10%). Faces of nearly the same energy can have very different barriers, and the search can miss a lower one. Between HfO₂, Hf₀.₅Zr₀.₅O₂ and ZrO₂ on one electrode, beyond the usual shift between those films, 30% of the barriers differed by over 0.25 eV (14% of their mean), and the worst by 2.5 eV, which can reverse the change on switching. So such a difference may come from the face that was found, and not from the film or electrode."], "members": [{"member": "BaTiO₃", "note": "Its cell has 16 Å², with an electrode strained by up to 1%. It has doubts on spin and a band edge that may pin a lower method.", "r²SCAN+rVV10": 0.48}, {"member": "PbTiO₃", "note": "Its cell has 15 Å², with an electrode strained by up to 1%. Polarised upwards: Its middle lost most of its polarisation across the film. It has doubts on spin and a band edge that may pin a lower method.", "r²SCAN+rVV10": 0.21}]}]}